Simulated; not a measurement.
{"formula": "Zr2Zn3Ga3", "space_group": "Pmmm", "property": "phonon-limited electrical resistivity", "method": {"name": "Harmonic phonons and their coupling to the electrons by linear response in r²SCAN, without spin–orbit coupling, and then the Boltzmann equation, whose result our own script scales to the converged plasma energy", "program": "dft", "known_error": "In our tests it gave 0.35 to 1.6 times the measured resistivities of 37 compounds, and typically 0.85 times."}, "notes": ["The mesh of phonons stands for a supercell 11 Å wide. The electrons' smearing of 0.4 eV, with which the phonons were calculated, can hide a weak charge-density wave. For the sums over the Fermi surface, the phonons and their coupling were interpolated onto a much denser mesh.", "The resistivity that is given without an axis is the inverse of the conductivity's mean over directions, the mean free path is a mean too, and the plasma energy a root mean square.", "The mean free path isn't scaled to the converged plasma energy, and its convergence with the mesh for the Fermi surface wasn't checked. With an eighth of the points on the mesh for the Fermi surface, the resistivity comes out within 1%, and the wire's differs by under 1%. The full mesh's density of states is within 3% of the converged one. The phonons' own mesh wasn't refined. At q = (0, 0, 0.5), q = (0, 0.5, 0.5), q = (0.5, 0, 0.5) and q = (0.5, 0.5, 0.5) in the reciprocal axes of the cell that is given, where a distortion would double the primitive cell, the phonons are merely interpolated, so an instability there could be missed.", "In our tests on 20 superconductors, λ in r²SCAN was typically 1.5 times the value inferred from experiment."], "structure": {"cell": {"a": 4.031, "b": 4.079, "c": 7.995}, "sites": [["Zr", "2q", 0, 0, 0.2536], ["Zn", "1e", 0, 0.5, 0], ["Zn", "2t", 0.5, 0.5, 0.2412], ["Ga", "1b", 0.5, 0, 0], ["Ga", "1d", 0.5, 0, 0.5], ["Ga", "1g", 0, 0.5, 0.5]], "relaxed_in": "r²SCAN", "starting_structure": "a calculated one from the Alexandria database"}, "values": {"resistivity_300K_microohm_cm": 9.8, "resistivity_by_axis_300K_microohm_cm": {"a": 9.3, "b": 9.9, "c": 10}, "resistivity_rise_300K_percent_per_K": 0.36, "resistivity_77K_microohm_cm": 1.4, "resistivity_of_8nm_wire_along_best_of_three_axes_300K_microohm_cm": 29, "current_weighted_mean_free_path_300K_nm": 16, "drude_lifetime_300K_fs": 17, "electronic_thermal_conductivity_by_wiedemann_franz_300K_W_per_m_K": 74, "plasma_energy_eV": 5.4, "plasma_energy_by_axis_eV": {"a": 5.5, "b": 5.4, "c": 5.2}, "root_mean_square_fermi_speed_1e6_m_per_s": 0.86, "states_of_both_spins_at_fermi_level_per_eV_per_atom": 0.25, "electron_phonon_coupling_lambda": 0.23, "transport_electron_phonon_coupling": 0.25, "phonon_energy_below_which_half_of_the_transport_coupling_lies_meV": 18, "phonon_energy_below_which_half_of_the_resistivity_at_77K_lies_meV": 16}, "ground_state": {"method": "r²SCAN", "program": "dft", "energy_above_hull_meV_per_atom": 0, "magnetic_order": "none"}, "notes_on_the_results": {"notes": ["In μΩ cm, the resistivity is 1207 times the transport coupling, λ_tr, over the square of the plasma energy in eV, times 0.95 for how fully 300 K excites the phonons, and times 0.99 for the rest: the current favours the states that scatter least, and the bands change within kT of the Fermi level. The rise with temperature and the value at 77 K are by Ziman's formula, which at 77 K lay 10 to 80% above the full Boltzmann equation in our tests.", "The wire is a square one along a, the best of three directions at right angles, whose walls scatter every electron diffusely. Wires in other directions may differ: in our two tests on cubic metals, they gave up to 7% more in NiAl, and about twice as much in ReO₃."]}, "run_times": {"this_property": ["r²SCAN single point, 2 runs (8 atoms): 10 s (64 k-points) and 29 s (648 k-points) on 4 vCPUs (Intel Xeon).", "r²SCAN relaxation (8 atoms, 294 k-points, 4 steps): 9 s on 16 vCPUs (Intel Xeon).", "r²SCAN DFPT electron–phonon coupling with its ground state, Boltzmann resistivity and Eliashberg equations (8 atoms, 216 k-points, 8-point q-mesh, 4,096-point fine k- and q-mesh): 41 min on 60 vCPUs (Intel Xeon).", "Together these used 41 vCPU-hours."]}}